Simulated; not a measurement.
{"material": "Pt5GaP", "space_group": "P4/mmm (123)", "method": "Plane-wave PAW DFT in our DFT code, on a perfect, fully ordered crystal, which may really be disordered, or stable only at another pressure or temperature. The main method, r²SCAN, relaxed it at 0 K within its space group, and searched its primitive cell for a lower electronic or magnetic state. Its Fermi surface is in r²SCAN, PBEsol, LAK (the meta-GGA of Lebeda, Aschebrock and Kümmel), HSE06 and r²SCAN with spin–orbit coupling, all from that structure and any moments, with no further search. Spin–orbit coupling is left out unless it's named. The interpolated bands were cut into sheets at a row of energies, for a thermal mean at 295 K, and Chambers's formula was summed over the electrons' semiclassical orbits on them, without magnetic breakdown. Except in any section on phonons, the scattering isn't calculated. Every state is assumed to have either the same mean free path λ or the same relaxation time, whose size then cancels from the weak-field Hall coefficient. In HSE06 the sheets are the program's coarser ones, since the run with the usual ones failed. The Hall tensors for assumed scattering in HSE06, at 295 K, and any bands' parts of them, come instead from further runs, in which our own code summed the weak-field limit of Chambers's formula over the sheets' triangles, with no orbits. Those sheets were cut at the usual accuracy, though in HSE06 without the program's optional refinement.", "definitions": "The Hall tensor R is that of E = (R B) × J, and is negative for electrons. Its mean is a third of its trace. The Hall density is 1/|eR|, from that mean, and counts the carriers only for a single round pocket. ρλ is the resistivity times an equal path, and its mean is that of the mean conductivity. The Hall mobility is the size of the mean R over the mean resistivity, so in an anisotropic metal it mixes directions. It's left out where the anisotropy is extreme, or puts it above the mobility for every choice of axes. The ballistic conductance is per area of the named plane. x lies along a, y in the plane of a and b, and z at right angles to both.", "tests": "Our tests, as shares of a Hall tensor's largest component (or of 0.5e-10 m³/C, if that is more), for assumed scattering: in the main method, finer meshes and sheets moved about 4,000 metals' tensors at 0 K by a median 0.3%, about one in 100 by over 10%, and the worst by 56%. Our own sum over the triangles stands in for the orbits where the usual sheets failed, where ρλ differs over tenfold between directions, or where the tensors at 0 and 295 K lie very far apart. In PBEsol, VASP with BoltzTraP2 repeated 131 cells of up to 8 atoms within a median 2.5% for equal paths and 5% for equal times, though a tenth were over about 20% off, and the worst 73%. The finer settings moved the mean transverse magnetoresistance at 100 T nm by a median 0.3% of itself and up to 20%, where it's over 0.001%. HSE06's k-mesh is twice as coarse as the others', and neither it nor the phonons' meshes were tested.", "lab_check": "Our Hall coefficients missed their lab check, which was fixed beforehand for equal paths. In 15 nonmagnetic compounds at room temperature, two of them silicides and none an aluminide, the main method's differed from the measured ones by a median 59%, with one sign wrong, and 5 of 14 elements' signs were wrong too. For equal times the compounds' differed by 57%, with no sign wrong. With the phonons' own scattering they differed by 39%, with no sign wrong, in the 14 that gave a value. Most of the measurements are of films or were read off figures, and three doubtful ones were left out. Other studies of three of our worst misses, which we looked for only afterwards, differ from those used by up to tenfold and lie nearer to ours, so these figures may overstate our errors up to twofold.", "series": ["Crystals in P4/mmm with 1 P, 1+4 Pt and 1 X in the primitive cell: Hall coefficients"], "doubts": ["Some of these results are doubtful; see the notes after them."], "with_the_phonons'_scattering": {"method": "The linearised Boltzmann equation was solved at 295 K, at each functional's own 0 K lattice and without spin–orbit coupling, with harmonic phonons and their couplings from density-functional perturbation theory. It leaves out thermal expansion, anharmonicity, defects and all other scattering. The mean free path is ρλ over the resistivity, averaged over three axes.", "no_result": {"r²SCAN": "Its harmonic phonons have imaginary modes, of up to 3.3i meV, beside which the scattering has no converged value."}}, "Hall_coefficient_at_295_K_for_assumed_scattering_1e-10_m3_C": {"r²SCAN": {"equal_mean_free_paths": {"field along a": -3.48, "field along c": 23.0, "mean": 5.35}, "equal_relaxation_times": {"field along a": 8.52, "field along c": 10.9, "mean": 9.32}}, "PBEsol": {"equal_mean_free_paths": {"field along a": -3.99, "field along c": 20.7, "mean": 4.24}, "equal_relaxation_times": {"field along a": 8.24, "field along c": 11.5, "mean": 9.33}}, "LAK": {"equal_mean_free_paths": {"field along a": -3.2, "field along c": 23.5, "mean": 5.69}, "equal_relaxation_times": {"field along a": 8.96, "field along c": 10.8, "mean": 9.58}}, "HSE06": {"equal_mean_free_paths": {"field along a": -1.88, "field along c": 29.0, "mean": 8.4}, "equal_relaxation_times": {"field along a": 7.87, "field along c": 8.8, "mean": 8.18}}, "r²SCAN with spin–orbit coupling": {"equal_mean_free_paths": {"field along a": -2.98, "field along c": 13.3, "mean": 2.45}, "equal_relaxation_times": {"field along a": 9.98, "field along c": 2.17, "mean": 7.37}}}, "its_mean_for_equal_paths": {"sign": "All 5 methods with a value have it positive, though they share that assumption.", "range_across_methods_1e-10_m3_C": 5.95, "as_percent_of_their_mean_size": 110.0}, "from_that_mean": {"r²SCAN": {"sign": "as of holes", "Hall_density_1e22_per_cm3": 1.17, "Hall_density_per_atom": 0.176, "Hall_mobility_for_each_nm_of_path_cm2_V_s": 1.41}, "PBEsol": {"sign": "as of holes", "Hall_density_1e22_per_cm3": 1.47, "Hall_density_per_atom": 0.222, "Hall_mobility_for_each_nm_of_path_cm2_V_s": 1.14}, "LAK": {"sign": "as of holes", "Hall_density_1e22_per_cm3": 1.1, "Hall_density_per_atom": 0.165, "Hall_mobility_for_each_nm_of_path_cm2_V_s": 1.54}, "HSE06": {"sign": "as of holes", "Hall_density_1e22_per_cm3": 0.743, "Hall_density_per_atom": 0.112, "Hall_mobility_for_each_nm_of_path_cm2_V_s": 1.95}, "r²SCAN with spin–orbit coupling": {"sign": "as of holes", "Hall_density_1e22_per_cm3": 2.54, "Hall_density_per_atom": 0.383, "Hall_mobility_for_each_nm_of_path_cm2_V_s": 0.6}}, "by_band_in_r²SCAN_for_equal_paths": {"about": "The bands near the Fermi level, upwards in energy, but for those with next to no part. Two that a screw axis sticks together on a face of the zone count as one.", "bands": [{"percent_of_the_conductivity": 4.7, "part_of_the_mean_Hall_coefficient_1e-10_m3_C": 3.08}, {"percent_of_the_conductivity": 9.3, "part_of_the_mean_Hall_coefficient_1e-10_m3_C": 4.05}, {"percent_of_the_conductivity": 39.8, "part_of_the_mean_Hall_coefficient_1e-10_m3_C": 7.45}, {"percent_of_the_conductivity": 45.9, "part_of_the_mean_Hall_coefficient_1e-10_m3_C": -8.42}, {"percent_of_the_conductivity": 0.4, "part_of_the_mean_Hall_coefficient_1e-10_m3_C": -0.826}]}, "magnetoresistance": {"about": "The rise of the resistivity in a field, in % and to no finer than 0.001, for equal paths. It depends only on the field times the path. A mean is over fields and currents along x, y and z. These values have no lab check.", "transverse_mean": {"r²SCAN": {"100 T nm": 1.3, "1000 T nm": 45.0}, "PBEsol": {"100 T nm": 1.4, "1000 T nm": 45.0}, "LAK": {"100 T nm": 1.3, "1000 T nm": 44.0}, "HSE06": {"100 T nm": 1.3, "1000 T nm": 45.0}, "r²SCAN with spin–orbit coupling": {"100 T nm": 1.2, "1000 T nm": 45.0}}, "longitudinal_mean": {"r²SCAN": {"100 T nm": 0.4, "1000 T nm": 9.3}, "PBEsol": {"100 T nm": 0.41, "1000 T nm": 9.0}, "LAK": {"100 T nm": 0.41, "1000 T nm": 9.6}, "HSE06": {"100 T nm": 0.34, "1000 T nm": 8.8}, "r²SCAN with spin–orbit coupling": {"100 T nm": 0.28, "1000 T nm": 10.0}}, "in_r²SCAN_at_100_T_nm": {"field along x": {"current along x": 0.46, "current along y": 1.2, "current along z": 1.4}, "field along y": {"current along x": 1.2, "current along y": 0.46, "current along z": 1.4}, "field along z": {"current along x": 1.3, "current along y": 1.3, "current along z": 0.29}}}, "Fermi_surface": {"r²SCAN": {"rho_lambda_1e-16_ohm_m2": {"along a": 41.7, "along c": 31.8, "mean": 37.8}, "mean_speed_1e5_m_s": 6.77, "ballistic_conductance_1e15_S_m2": {"(001)": 0.208, "(100)": 0.183, "(110)": 0.187, "(101)": 0.198, "(111)": 0.193}}, "PBEsol": {"rho_lambda_1e-16_ohm_m2": {"along a": 41.2, "along c": 31.5, "mean": 37.3}, "mean_speed_1e5_m_s": 6.33, "ballistic_conductance_1e15_S_m2": {"(001)": 0.21, "(100)": 0.184, "(110)": 0.19, "(101)": 0.2, "(111)": 0.196}}, "LAK": {"rho_lambda_1e-16_ohm_m2": {"along a": 40.7, "along c": 31.2, "mean": 37.0}, "mean_speed_1e5_m_s": 6.88, "ballistic_conductance_1e15_S_m2": {"(001)": 0.213, "(100)": 0.187, "(110)": 0.192, "(101)": 0.202, "(111)": 0.198}}, "HSE06": {"rho_lambda_1e-16_ohm_m2": {"along a": 48.6, "along c": 35.1, "mean": 43.1}, "mean_speed_1e5_m_s": 8.23, "ballistic_conductance_1e15_S_m2": {"(001)": 0.189, "(100)": 0.16, "(110)": 0.161, "(101)": 0.172, "(111)": 0.167}}, "r²SCAN with spin–orbit coupling": {"rho_lambda_1e-16_ohm_m2": {"along a": 47.2, "along c": 32.3, "mean": 40.9}, "mean_speed_1e5_m_s": 6.28, "ballistic_conductance_1e15_S_m2": {"(001)": 0.206, "(100)": 0.166, "(110)": 0.17, "(101)": 0.181, "(111)": 0.175}}}, "at_0_K": {"Hall_coefficient_1e-10_m3_C": {"r²SCAN": {"equal_mean_free_paths": {"field along a": -3.31, "field along c": 23.3, "mean": 5.55}, "equal_relaxation_times": {"field along a": 8.52, "field along c": 11.2, "mean": 9.41}}, "HSE06": {"equal_mean_free_paths": {"field along a": -1.71, "field along c": 30.6, "mean": 9.06}, "equal_relaxation_times": {"field along a": 7.96, "field along c": 9.15, "mean": 8.35}}, "r²SCAN with spin–orbit coupling": {"equal_mean_free_paths": {"field along a": -3.2, "field along c": 13.1, "mean": 2.23}, "equal_relaxation_times": {"field along a": 9.88, "field along c": 1.74, "mean": 7.16}}}, "largest_change_of_a_component_with_finer_meshes_and_sheets_in_r²SCAN": {"equal_mean_free_paths": {"1e-10_m3_C": 0.022, "percent_of_the_largest_component": 0.1}, "equal_relaxation_times": {"1e-10_m3_C": 0.036, "percent_of_the_largest_component": 0.3}}}, "copper_calculated_likewise": {"Hall_coefficient_at_295_K_1e-10_m3_C": {"with_the_phonons'_scattering": {"r²SCAN": -0.399, "PBEsol": -0.389, "RPBE": -0.477}, "equal_mean_free_paths": {"r²SCAN": -0.357, "PBEsol": -0.358, "LAK": -0.35, "HSE06": -0.375}, "equal_relaxation_times": {"r²SCAN": -0.452, "PBEsol": -0.453, "LAK": -0.444, "HSE06": -0.472}}, "transverse_magnetoresistance_at_100_T_nm_percent": {"r²SCAN": 0.027, "PBEsol": 0.027, "LAK": 0.027, "HSE06": 0.028}}, "structure_in_r²SCAN": {"conventional_cell": {"lengths_A": [3.913, 3.913, 6.8894], "angles_deg": [90.0, 90.0, 90.0]}, "primitive_vectors_A": [[3.913, 0.0, 0.0], [0.0, 3.913, 0.0], [0.0, 0.0, 6.8894]], "fractional_sites": [["Pt", 0.0, 0.0, 0.0], ["Pt", 0.0, 0.5, 0.2903], ["Pt", 0.5, 0.0, 0.2903], ["Pt", 0.0, 0.5, 0.7097], ["Pt", 0.5, 0.0, 0.7097], ["Ga", 0.5, 0.5, 0.0], ["P", 0.0, 0.0, 0.5]]}, "notes_on_the_results": {"doubts": ["Its lattice has imaginary harmonic phonons at 295 K in r²SCAN, of up to 3.3i meV. Whether the real crystal keeps this structure wasn't calculated. In r²SCAN the program warned that its phonons hadn't converged with their meshes.", "For a field along at least one axis, the Hall coefficient's sign depends on the scattering.", "In r²SCAN its bands' parts of the mean Hall coefficient for equal paths nearly cancel, so unequal scattering could change even its sign."]}, "run_times": ["r²SCAN relaxation of the crystal, with a search for lower electronic states, in our DFT code (7 atoms): 126 s on 32 vCPUs (Intel Xeon).", "r²SCAN Fermi sheets at 295 K, with their orbits in a magnetic field, in our DFT code (7 atoms): 516 s on 16 vCPUs (AMD EPYC 9755).", "r²SCAN Fermi sheets at 0 K, with their orbits in a magnetic field, in our DFT code, 2 runs (7 atoms): 25 to 76 s each on 16 vCPUs (AMD EPYC 9755, Intel Xeon).", "PBEsol Fermi sheets at 295 K, with their orbits in a magnetic field, in our DFT code (7 atoms): 99 s on 16 vCPUs (AMD EPYC).", "LAK Fermi sheets at 295 K, with their orbits in a magnetic field, in our DFT code (7 atoms): 171 s on 16 vCPUs (Intel Xeon).", "HSE06 Fermi sheets at 295 K, with their orbits in a magnetic field, in our DFT code, in which at least one calculation stopped for want of memory: 120 s on 16 vCPUs (Intel Xeon).", "HSE06 Fermi sheets at 295 K, with their orbits in a magnetic field, in our DFT code (7 atoms): 60 s on 16 vCPUs (Intel Xeon).", "HSE06 Fermi sheets at 0 K, with their orbits in a magnetic field, in our DFT code (7 atoms): 33 s on 16 vCPUs (AMD EPYC).", "r²SCAN with spin–orbit coupling Fermi sheets at 295 K, with their orbits in a magnetic field, in our DFT code (7 atoms): 152 s on 16 vCPUs (AMD EPYC 9755).", "r²SCAN with spin–orbit coupling Fermi sheets at 0 K, with their orbits in a magnetic field, in our DFT code (7 atoms): 67 s on 16 vCPUs (Intel Xeon).", "r²SCAN phonons and their Hall coefficient, in our DFT code (7 atoms): 8,042 s on 32 vCPUs (Intel Xeon).", "HSE06 Fermi sheets at 295 K, for the sum over their triangles, in our DFT code (7 atoms): 46 s on 16 vCPUs (AMD EPYC)."]}